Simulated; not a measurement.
{"formula": "CrSb2", "space_group": "Pnnm", "property": "surface energy and work function", "of": {"face": "(0 1 0)", "termination": "half a plane of Cr, with Sb at 0.94 Å beneath it as cut"}, "method": {"name": "r²SCAN on a slab", "program": "dft", "known_error": "In our r²SCAN tests on four faces of Fe and Ni, work functions were 0.25 to 1.0 eV too low, and Fe's mean surface energy matched measurement; other magnets' are untested."}, "notes": ["The slab was started in the crystal's magnetic order, and no other was tried at the face.", "The surface stress is rough: in our test on one face of a metal, it went from 0.8 to 1.9 N/m with the mesh and the thickness.", "The moments are sizes, for each element's outermost atoms, however deep those lie. Each is within a sphere whose radius is about 0.4 of its atom's shortest bond, so a change in that bond at the face changes the value by that alone.", "The cut leaves half of one plane on each side, and a face that ends in a whole plane can have very different values.", "The cut breaks 14.8 Cr–Sb (2.73 to 2.76 Å), 4.9 Cr–Cr (3.32 Å) and 4.9 Sb–Sb (2.86 Å) bonds per nm², for the two new faces together.", "The slab is bare and stoichiometric. A learned potential (PET-OMat) chose its cut and starting positions, from which r²SCAN relaxed it. A reconstruction may have been missed, and no other thickness was tried.", "The values leave out spin–orbit coupling.", "The remaining notes are on the crystal's structure and ground state.", "r²SCAN puts the magnetic metals Cr, Fe and Co too low in energy beside many of their compounds, so one that has been made can seem unstable, most of all where that element is among its competing phases.", "r²SCAN can give a metal moments that are too large, or that the real one lacks, and can choose the wrong order.", "r²SCAN's large moments on Cr made several metals' volumes over 5% too large in our tests."], "caution": "Some of these results are doubtful; see the notes after them.", "values": {"surface_energy_J_per_m2": 1.17, "work_function_eV": 4.44, "tensile_surface_stress_averaged_over_directions_N_per_m": -0.1, "outer_atoms_move_out_from_slab_middle_A": {"Cr": -1.57}, "moment_within_spheres_of_topmost_atoms_μB": {"Cr": 3.8}, "their_moment_within_spheres_in_the_crystal_μB": {"Cr": 3.1}}, "structure": {"cell": {"a": 6.086, "b": 6.952, "c": 3.323}, "sites": [["Cr", "2a", 0, 0, 0], ["Sb", "4g", 0.1766, 0.3649, 0]], "relaxed_in": "r²SCAN", "starting_structure": "a measured one from the Crystallography Open Database", "slab": {"atoms": 24, "thickness_A": 13.9, "surface_cell": {"a": 6.09, "b": 6.65, "gamma": 90.0}}}, "ground_state": {"method": "r²SCAN", "program": "dft", "energy_above_hull_meV_per_atom": 16, "magnetic_order": "antiferromagnetic"}, "notes_on_the_results": {"notes": ["Relaxing forms new Cr–Sb bonds of 2.78 Å in place of severed ones.", "It moves Cr atoms by up to 2.1 Å, so the values are of a face that has rearranged, and may no longer end as it was cut.", "Another cut of this face gives 0.85 J/m².", "The remaining notes are on the crystal's structure and ground state.", "In its magnetic order, a distortion strains the crystal by up to 0.2% and shifts atoms by up to 0.02 Å, which is averaged out in the structure that is given."]}, "run_times": {"this_property": ["The learned potential PET-OMat, first guess at the structure, which DFT may not use (12 atoms): 11 s on 4 vCPUs (AMD EPYC).", "The learned potential PET-OMat, screening and relaxations of candidate slabs, 3 runs (at most 96 atoms): from 36 s (1 face) to 7.1 min (14 faces) on 16 vCPUs, summing to 8.9 min.", "r²SCAN relaxation in a fixed cell, 4 runs (spin-polarised, cell with vacuum): from 64 s (36 atoms, 24 k-points, 5 steps) to 7.4 min (24 atoms, 36 k-points, 8 steps) on 16 vCPUs (AMD EPYC), summing to 12 min.", "r²SCAN single point, 7 runs (spin-polarised): from 43 s (12 atoms, 810 k-points) to 2.9 min (48 atoms, 36 k-points, cell with vacuum) on 16 vCPUs (AMD EPYC), summing to 11 min.", "Together these used 8.6 vCPU-hours.", "These runs were for 4 cuts of its faces together."]}}